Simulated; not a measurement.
{"formula": "SrCa8Sb6", "space_group": "R-3", "property": "Seebeck coefficient against doping and temperature", "of": {"carriers": "holes"}, "method": {"name": "Boltzmann equation at a constant relaxation time, on HSE06's bands with spin–orbit coupling, as our own script fitted them to its levels and r²SCAN's", "program": "The DFT code and BoltzTraP2 26.3.1", "known_error": "In our only tests with gaps over 1 eV in r²SCAN, on three oxides and TiCoSb, whose gaps reach 2.2 eV, it fell short of all 14 measured coefficients, typically by a third."}, "notes": ["BoltzTraP2 interpolated the bands from 218 k-points that symmetry leaves distinct, and misses further points near the edges by about 2 meV.", "Each mass is that of one parabolic band with as many holes and the same conductivity or Seebeck coefficient.", "The values without an axis are for grains of all orientations side by side.", "While one sign of carrier conducts, the coefficient depends on how the relaxation time changes with energy, and not on its length. The second set of values has scattering in proportion to the density of states, which in doped crystals missed measurements by more, nearly always falling short, and sometimes had the wrong sign.", "The highest power factor is sought among the dopings of 10¹⁷ to 10²¹ per cm³ that give the coefficient the carriers' own sign, and leave the Fermi level within 0.5 eV of the gap.", "Doping only moves the Fermi level in the static crystal's bands, which is crude at 10²¹ per cm³. Phonon drag and polarons are left out, and whether the crystal can be so doped or so heated isn't calculated.", "The remaining notes are on the crystal's structure and ground state.", "The gap in r²SCAN+rVV10 is typically 20 to 30% too narrow, by our tests."], "values": {"net_doping_per_cm3": [1e+18, 1e+19, 1e+20, 1e+21], "seebeck_coefficient_microvolt_per_K": {"300 K": [420, 229, 79, 21], "600 K": [516, 320, 144, 41], "900 K": [576, 379, 194, 64]}, "seebeck_coefficient_with_scattering_by_density_of_states_microvolt_per_K": {"300 K": [360, 174, 41, -11], "600 K": [453, 258, 85, -18], "900 K": [507, 310, 125, -12]}, "seebeck_coefficient_by_axis_microvolt_per_K": {"a": {"300 K": [428, 237, 89, 30], "600 K": [533, 337, 163, 56], "900 K": [600, 404, 219, 84]}, "c": {"300 K": [417, 227, 75, 13], "600 K": [509, 313, 135, 28], "900 K": [564, 367, 180, 47]}}, "conductivity_over_relaxation_time_1e18_per_ohm_m_s": {"300 K": [0.064, 0.62, 5.3, 27], "600 K": [0.054, 0.53, 4.7, 25], "900 K": [0.045, 0.44, 4.0, 22]}, "conductivity_over_relaxation_time_by_axis_1e18_per_ohm_m_s": {"a": {"300 K": [0.025, 0.25, 2.3, 19], "600 K": [0.023, 0.23, 2.2, 17], "900 K": [0.021, 0.21, 2.0, 15]}, "c": {"300 K": [0.14, 1.4, 11, 43], "600 K": [0.12, 1.1, 9.7, 41], "900 K": [0.092, 0.9, 8.0, 36]}}, "undoped_seebeck_coefficient_microvolt_per_K": {"900 K": 122}, "undoped_seebeck_coefficient_with_scattering_by_density_of_states_microvolt_per_K": {"900 K": 605}, "undoped_seebeck_coefficient_by_axis_microvolt_per_K": {"a": {"900 K": -234}, "c": {"900 K": 424}}, "undoped_conductivity_over_relaxation_time_1e18_per_ohm_m_s": {"900 K": 0.00086}, "undoped_conductivity_over_relaxation_time_by_axis_1e18_per_ohm_m_s": {"a": {"900 K": 0.00059}, "c": {"900 K": 0.0014}}, "undoped_carriers_of_each_sign_per_cm3": {"900 K": 1.1e+16}, "fermi_level_below_the_valence_band_top_eV": {"300 K": [-0.06, 0.0, 0.12, 0.41], "600 K": [-0.18, -0.06, 0.09, 0.39], "900 K": [-0.34, -0.15, 0.05, 0.36]}, "conductivity_mass_in_electron_masses": {"300 K": [0.44, 0.45, 0.53, 1.0], "600 K": [0.52, 0.53, 0.6, 1.1], "900 K": [0.63, 0.64, 0.7, 1.3]}, "seebeck_mass_in_electron_masses": {"300 K": [0.56, 0.57, 0.59, 0.7], "600 K": [0.6, 0.6, 0.62, 0.68], "900 K": [0.63, 0.63, 0.65, 0.72]}, "highest_power_factor_over_relaxation_time_1e10_W_per_m_K2_s": {"300 K": 4.0, "600 K": 9.7, "900 K": 16}, "doping_at_that_power_factor_per_cm3": {"300 K": 4e+19, "600 K": 9e+19, "900 K": 2e+20}, "seebeck_coefficient_at_that_power_factor_microvolt_per_K": {"300 K": 138, "600 K": 151, "900 K": 156}, "gap_of_these_bands_eV": 1.47}, "structure": {"cell": {"a": 8.846, "c": 22.796}, "sites": [["Sr", "3a", 0, 0, 0], ["Ca", "6c", 0, 0, 0.3331], ["Ca", "18f", 0.0011, 0.3322, 0.1151], ["Sb", "18f", 0.0009, 0.3378, 0.924]], "relaxed_in": "r²SCAN+rVV10", "starting_structure": "a calculated one from the Alexandria database"}, "ground_state": {"method": "r²SCAN+rVV10", "program": "dft", "energy_above_hull_meV_per_atom": 25, "magnetic_order": "none"}, "notes_on_the_results": {"notes": ["The bands are r²SCAN's, corrected by a fit to HSE06's own levels at 34 k-points. Near the edges the fit misses a point that is left out of it by about 8 meV, on average.", "The bands have a gap of 1.47 eV, against a gap of 1.28 eV in r²SCAN with spin–orbit coupling.", "Within 0.3 eV of their top, the valence bands have maxima at Γ (one valley).", "The undoped values hang on the gap, and the coefficient above all on the assumption that electrons and holes have the same relaxation time. At 900 K they hold only for a perfect crystal, since a real one's defects can outnumber so few carriers. At 300 and 600 K the gap is too wide for the sums to give them."]}, "run_times": {"this_property": ["r²SCAN single point, 2 runs (15 atoms): 9 s (25 k-points) and 18 s (98 k-points) on 4 vCPUs (AMD EPYC).", "r²SCAN single point with band energies, 2 runs (15 atoms, 25 k-points): 10 s (bands at 32 k-points) and 11 s (bands at 44 k-points) on 16 vCPUs (AMD EPYC).", "r²SCAN single point with band energies (15 atoms, 25 k-points, bands at 7 k-points): 12 s on 4 vCPUs (AMD EPYC).", "r²SCAN+SOC single point with band energies, 6 runs (15 atoms, 25 k-points): from 13 s (bands at 4 k-points) to 2.4 min (bands at 75 k-points) on 16 vCPUs (Intel Xeon), summing to 8.5 min.", "Gaussian-process model of a hybrid's correction to the bands, 3 runs: 1 to 2 s each on 4 vCPUs (AMD EPYC), summing to 5 s.", "HSE06+SOC single point with band energies, 3 runs (15 atoms, 2×2×2 k-mesh, light settings): from 3.0 min to 5.7 min (both of those: bands at 9 k-points) on 32 vCPUs (Intel Xeon), summing to 14 min.", "BoltzTraP2, band interpolation and Boltzmann transport (15 atoms, 14 bands, 218 irreducible k-points): 3 s on 4 vCPUs (AMD EPYC).", "BoltzTraP2, band interpolation and search for valleys (15 atoms, 14 bands, 218 irreducible k-points): 2 s on 4 vCPUs (AMD EPYC).", "Together these used 9.7 vCPU-hours."]}}